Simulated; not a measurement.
{"formula": "RhPt5In2", "space_group": "Pbam", "property": "orbital make-up of the electronic states", "method": {"name": "r²SCAN, with Löwdin's projections of the states", "program": "our DFT code", "known_error": "In our tests on 61 crystals, our DFT code and VASP agreed within 0.05 eV on a centre and 1 point on a share nine times in ten, but another choice of orbitals often changes a share by 10 to 60% of itself, and typically moves a centre by 0.1 eV, or by 0.3 for an early metal's d and 0.7 for a metal's p."}, "notes": ["Our DFT code projects the states on free atoms' orbitals, made orthogonal by Löwdin's method, and our own script averages over energy, so counts and shares are approximate.", "A shell's centre is the mean energy of the middle 80% of its filled states, over all its element's atoms, and its marks are the means around their 10% and 90% points. Its count includes its share of the bonds, so a formally empty shell has one too.", "Energies are from the Fermi level, and states are counted down to −12 eV, or −17 for In 5s and In 5p. A shell may have gaps between its marks, so its centre is a mean and needn't be a level. Weight in a distant band can pull a mark far out, and the centre too.", "Densities of states are of both spins, and are converged to about 5%, except beside narrow peaks and in dips. Those at the Fermi level are averaged over about 0.1 eV, so beside a steep edge they take in its tail.", "The rest of the states lies in shells that aren't named, such as most elements' outer s, or in no orbital, as between the atoms. Most metals' empty p shells aren't projected on, so their neighbours' counts and shares take in part of that weight.", "These states are calculated without spin–orbit coupling, which would split In 5p and Pt 5d."], "values": {"filled_shells": {"Rh 4d": {"electrons_per_atom": 8.3, "centre_eV": -2.15, "lower_mark_eV": -4.8, "upper_mark_eV": -0.5}, "Pt 5d": {"electrons_per_atom": 9.0, "centre_eV": -3.21, "lower_mark_eV": -5.4, "upper_mark_eV": -1.0}, "In 5s": {"electrons_per_atom": 1.1, "centre_eV": -6.45, "lower_mark_eV": -9.0, "upper_mark_eV": -0.6}, "In 5p": {"electrons_per_atom": 2.0, "centre_eV": -4.57, "lower_mark_eV": -7.4, "upper_mark_eV": -1.5}}, "states_at_the_fermi_level_per_eV_per_atom": 0.83, "mean_states_per_eV_per_atom_in_ranges_from_the_fermi_level": {"−1.5 to 0 eV": 1.07, "−0.3 to 0 eV": 0.8, "0 to 0.3 eV": 0.79, "0 to 1.5 eV": 0.31}, "shares_at_the_fermi_level_percent": {"Pt 5d": 59, "Rh 4d": 24, "In 5s": 5, "In 5p": 3, "the rest": 9}, "states_at_the_fermi_level_per_eV_per_atom_of_its_element": {"Rh 4d": 1.57, "Pt 5d": 0.79, "In 5s": 0.17, "In 5p": 0.11}}, "structure": {"cell": {"a": 5.672, "b": 11.345, "c": 3.977}, "sites": [["Rh", "2a", 0, 0, 0], ["Pt", "2c", 0, 0.5, 0], ["Pt", "4g", 0.0068, 0.2494, 0], ["Pt", "4h", 0.2463, 0.6236, 0.5], ["In", "4h", 0.2426, 0.8762, 0.5]], "relaxed_in": "r²SCAN", "starting_structure": "a calculated one from the Alexandria database"}, "ground_state": {"method": "r²SCAN", "program": "our DFT code", "energy_above_hull_meV_per_atom": 16, "magnetic_order": "none"}, "notes_on_the_results": {"notes": ["Within 1.5 eV of the Fermi level the density of states, per eV and atom and averaged over about 0.1 eV, is highest (1.60) at the lower end of that range. Within 1.5 eV of the Fermi level it is lowest (0.063) at +0.85 eV."]}, "run_times": {"this_property": ["Our DFT code, r²SCAN single point with density of states (16 atoms, 162 k-points, 1,224-point k-mesh for the density of states): 77 s on 16 vCPUs (AMD EPYC)."]}}